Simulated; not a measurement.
{"formula": "FePO4", "space_group": "Pnma", "property": "magnetic ordering temperature, exchange couplings and magnons", "method": {"name": "r²SCAN+U (U = 2.5 eV on Fe) fit to collinear orders' energies, with a classical Monte Carlo", "program": "The DFT code and UppASD 6.0.2", "known_error": "On oxides and fluorides with a U it was mostly too low, and came within a quarter of the measured ordering temperature for 7 of 9 in our first test but only 1 of 11 in a second, where it gave 0.1 to 2 times the measured one, and it was far too high for a ferromagnetic iodide."}, "notes": ["The couplings are from the energies of collinear orders, with the relaxed crystal held. 15 runs were made, in cells of up to 48 atoms. The k-meshes have 16 to 36 points.", "The magnons are from linear spin-wave theory without anisotropy.", "The Curie–Weiss temperature is much rougher than an ordering temperature, and can have the wrong sign where couplings compete.", "A coupling's neighbours are the number of such pairs that an atom of its first site has, on average.", "With the same couplings, quantum spins S would have mean-field and Curie–Weiss temperatures (S + 1)/S times as large as these classical ones.", "With a U the couplings and magnons may still be too strong. Classical spins order too low, which can hide that in the temperature.", "The remaining notes are on the crystal's structure and ground state.", "In our tests on oxides, the gap in r²SCAN with a U missed measured ones by 0.5 eV on average, and was about as often too wide as too narrow.", "r²SCAN+U can choose the wrong magnetic order, or give one to a crystal that really has none."], "values": {"neel_temperature_K": 96, "mean_field_temperature_K": 173, "curie_weiss_temperature_K": -277, "model_keeps_the_order": true, "magnon_bandwidth_meV": 20, "fastest_magnon_speed_km_per_s": 7.1, "slowest_magnon_speed_km_per_s": 3.4, "mean_spins_with_what_they_induce_μB": {"Fe": 5.0}, "chief_couplings": [{"pair": "Fe–Fe", "distance_Å": 3.8, "neighbours": 4, "spins": "opposed", "J_meV": -12.9}, {"pair": "Fe–Fe", "distance_Å": 4.81, "neighbours": 2, "spins": "parallel", "J_meV": -1.1}, {"pair": "Fe–Fe", "distance_Å": 5.31, "neighbours": 2, "spins": "parallel", "J_meV": -1.1}, {"pair": "Fe–Fe", "distance_Å": 5.33, "neighbours": 2, "spins": "opposed", "J_meV": -3.3}, {"pair": "Fe–Fe", "distance_Å": 5.68, "neighbours": 2, "spins": "parallel", "J_meV": -0.7}, {"pair": "Fe–Fe", "distance_Å": 5.82, "neighbours": 2, "spins": "parallel", "J_meV": -3.8}]}, "measured": ["The measured magnetic order is antiferromagnetic, at 2 K, by neutron diffraction, on a powder (Rousse et al., Chemistry of Materials, 2003).", "The measured Néel temperature is 125 K, by neutron diffraction, on a powder (Rousse et al., Chemistry of Materials, 2003).", "A real order can be non-collinear, or repeat over a longer distance than any of the few arrangements that are calculated.", "Measured on FePO4 (trigonal, P3121): Curie-Weiss temperature -60 K.", "Measured: Néel temperature 114 K (η (heterosite), magnetic susceptibility)."], "structure": {"cell": {"a": 9.852, "b": 5.815, "c": 4.807}, "sites": [["Fe", "4c", 0.2258, 0.25, 0.0437], ["P", "4c", 0.4055, 0.25, 0.5964], ["O", "4c", 0.0561, 0.25, 0.8407], ["O", "4c", 0.3811, 0.25, 0.2858], ["O", "8d", 0.1692, 0.5452, 0.2435]], "relaxed_in": "r²SCAN+U (U = 2.5 eV on Fe)", "starting_structure": "a measured one from the Crystallography Open Database"}, "ground_state": {"method": "r²SCAN+U", "program": "dft", "energy_above_hull_meV_per_atom": 0, "magnetic_order": "antiferromagnetic"}, "notes_on_the_results": {"notes": ["They are fitted to E = −Σ J e·e over pairs of unit vectors, so a positive J favours parallel spins. There are 7 couplings, out to 6.1 Å, which take in those of longer bonds. Of the couplings, 1 is too small to tell from none, and taken as none. The fit misses the energies by 0.12 meV per spin, where those energies span 58 meV per spin.", "All of one atom's couplings add up to: Fe +44.8 meV. In such a sum each counts as positive where it favours this order. In the model, parallel spins lie 58 meV per spin above this order, with the structure held.", "In the model this order is stable against every small turn, so no spiral, canting or other order lies lower."]}, "run_times": {"this_property": ["r²SCAN+U single point, 4 runs (24 atoms, 36 k-points, spin-polarised): 21 to 32 s each on 4 vCPUs (AMD EPYC), summing to 1.8 min.", "r²SCAN+U single point, 11 runs (48 atoms, 16 k-points, spin-polarised): 11 to 21 s each on 16 vCPUs (AMD EPYC), summing to 2.6 min.", "UppASD, classical Heisenberg Monte Carlo temperature scan with the model's ground state and spin waves (4 spins and 28 couplings per cell, supercells of some thousands of spins): 29 s on 16 vCPUs (AMD EPYC).", "Together these used 57 vCPU-minutes."]}}